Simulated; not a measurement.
{"property": "hyperfine couplings of a paramagnetic defect, as ESR and ENDOR would see them", "host": "tetragonal SrTiO₃", "formula": "SrTiO3", "defect": "Cr on a site of Ti", "symbol": "Cr_Ti", "charge": 1, "spin_S": "1/2", "method": "Every coupling is calculated by DFT, and not measured, in the plane-wave PAW program VASP 6.6.1 (a patched build), with the tensors as in Szász, Hornos, Marsman and Gali (Phys. Rev. B 88, 075202). Each is under its method's name: the screened hybrid HSE06; DD-PBE0, an unscreened hybrid with a share of 1/ε∞ = 0.177 of exact exchange (with ε∞ from r²SCAN in our DFT code); the meta-GGA r²SCAN; or the GGA PBEsol. With less exact exchange a trapped carrier tends to spread further. The cell has 130 sites, on r²SCAN's lattice from our DFT code, with the Γ point alone, a cutoff of 400 eV and the PAW files Cr_pv, O, Sr_sv_GW and Ti_sv. The starting structure and the spin came from an earlier search over sites, shapes and spins, in r²SCAN and HSE06 in our DFT code. HSE06 relaxed it at that spin, aiming at forces under 0.05 eV/Å. Each method was then made self-consistent at that one structure and spin, from HSE06's orbitals. The contact term includes VASP's perturbative term for the core's polarisation at Cr, O and Ti, which VASP finds with a GGA's potential in every method. It leaves out the frozen core's polarisation at Sr. The calculation is scalar-relativistic, with no spin–orbit coupling, and so has no g shift and no orbital term. It has no vibrations either. Nuclear spins, moments and abundances are from EasySpin's table, after Stone (IAEA INDC(NDS)-0658 and 0650).", "lab_check": "For transition-metal guests' own nuclei, the method missed its check against 28 measured couplings: HSE06's median error in a coupling's size was 39%, with 8 within 30%. DD-PBE0's was 39%, r²SCAN's 51% and PBEsol's 48%. Even the 16 d³ and d⁵ ions of V to Fe, which have little orbital moment, were all too small in size in HSE06, by 30 to 57%. The 5 d⁷ and d⁸ ions of Co, Ni and Cu, whose orbital term is left out, were all too large, by 15 to 216%. For nuclei other than transition-metal guests' own, the method passed its check against 73 measured couplings of 45 centres: HSE06's median error in a coupling's size was 7%, with 65 within 30%. DD-PBE0's was 7%, r²SCAN's 10% and PBEsol's 19%. HSE06's median error in 16 measured quadrupole couplings' sizes was 8%, and 58 of 71 centres had the point group of their source's model. Signs weren't checked, and many of the measured values were read from abstracts or from others' tables. Another 8 measured centres have no finished calculation.", "known_error": "In tests in HSE06 on a few centres, the largest coupling of the atom with the most spin changed by up to 7% in a cell twice as large (5 centres, in SiC, AlN, Si₃N₄ and HfO₂), by up to 3% with a higher cutoff and finer grids (9 centres), and by under 1% when relaxed further (10). In the first two of those tests, weaker couplings changed by up to 11% and 6%. All of those were at the Γ point. For five more centres in smaller cells of InGaZnO₄, In₂O₃ and ZnO, three of them at a mean-value point, the higher cutoff and finer grids changed none by over 4%. In narrower gaps the spin reaches further, and the errors are larger: for Se⁺ in Si, in PBEsol, 512 sites on a mesh changed the nearest Si's coupling by about 20%, and a weaker one by over a factor of two. Each PAW file was tested on a few small radicals or free ions, against all-electron X2C in PySCF in the same functional, with the coupling's operator by our own code. Each isotope below has VASP's error in a for the worst test with s-like spin, and for the worst with pure p or d spin, whose a comes from polarisation alone, where there was such a test. Those errors are percentages of the all-electron HSE06 value, and a positive one lies on the side away from zero. With p or d spin, much of r²SCAN's and PBEsol's difference from HSE06 in a is this error in the core's treatment, so b and the atoms' spins compare the functionals more fairly. The field gradients weren't tested in that way. Quadrupole couplings of B, Zn, Ga, Ge and In may be somewhat off. Searching 47 defects again, with three times the random moves, found a state that was over 0.1 eV lower at 5 of their 154 stable charges (3%), all in oxides.", "definitions": "Couplings are for H = S·A·I, with the state's whole spin S, and include the sign of the isotope's magnetic moment. The isotropic part a is the contact term. The axial part b is half of the dipolar principal value of largest size, so an axial tensor has a + 2b along its axis and a − b across it. At g = 2, 28.0 MHz splits a line by 1 mT. Vzz is the electric field gradient's principal value of largest size, and η is |Vxx − Vyy|/|Vzz|. In the methods other than HSE06, b and Vzz are from the principal values whose axes lie nearest to HSE06's. An atom's spin is the net spin, in electrons, of all the space that is nearer to it than to any other atom, so a vacancy's is shared among its neighbours. The parts by angular momentum are those within its PAW sphere, which misses much of a diffuse orbital and can take in some of a neighbour's. Places are in Å from the defect's middle. They and the axes are in the Cartesian frame of the primitive cell below. A small v is a vacancy.", "notes": ["For Cr in r²SCAN we replaced the core term by that atom's d spin times the ratio of the two in the other methods. ", "Spin lies in the d shell of Cr. Except in high-spin d⁵ and octahedral d³, the missing orbital term can change its couplings by up to a factor of three, or even their sign.", "A list of an atom's neighbours stops at twelve, so more can lie within its range of lengths.", "In the search for starts, HSE06's perfect cell of this host gained energy by distorting, so some of the distortion here may be the host's own."], "structure_in_HSE06": {"in_words": "One Cr lies on a 6-fold site of Ti, with 6 O at 1.75 to 2.11 Å.", "atoms_as_element_x_y_z_spin": ["Cr 0.00 0.00 0.00 1.05", "O -1.32 1.13 0.20 -0.08", "O 1.08 -1.38 0.16 -0.08", "O -0.09 -0.07 -1.77 0.05", "O 1.29 1.22 0.05 0.05", "O -1.52 -1.46 0.13 0.01", "O -0.02 -0.05 2.11 0.01", "Sr 2.71 -0.04 -1.91 0.00", "Sr -0.06 2.73 -1.90 0.00", "Sr 2.68 -0.04 2.03 0.00", "Sr -0.04 -2.79 -1.89 0.00", "Sr -2.79 -0.05 -1.89 0.00", "Sr -0.05 2.71 2.03 0.00", "Sr -2.78 -0.06 2.03 0.00", "Sr -0.07 -2.79 2.03 0.00"]}, "spin_on_all_atoms_by_element": {"HSE06": {"Cr": 1.05, "O": -0.06, "Sr": 0.0, "Ti": 0.01}, "DD-PBE0": {"Cr": 1.0, "O": -0.02, "Sr": 0.0, "Ti": 0.01}, "r²SCAN": {"Cr": 1.01, "O": -0.03, "Sr": 0.0, "Ti": 0.02}, "PBEsol": {"Cr": 0.9, "O": 0.07, "Sr": 0.01, "Ti": 0.03}}, "isotopes": {"⁵³Cr": {"I": "3/2", "γ/2π_MHz/T": -2.411, "Q_barn": -0.15, "natural_abundance_percent": 9.501, "tests_on_radicals": {"with pure d spin": {"all_electron_a_in_HSE06_MHz": 62.9, "VASP's_error_percent": {"HSE06": 1, "r²SCAN": 27, "PBEsol": 7}}}}, "¹⁷O": {"I": "5/2", "γ/2π_MHz/T": -5.774, "Q_barn": -0.0256, "natural_abundance_percent": 0.038, "tests_on_radicals": {"with s-like spin": {"all_electron_a_in_HSE06_MHz": -275, "VASP's_error_percent": {"HSE06": 3, "r²SCAN": 15, "PBEsol": 6}}, "with pure p spin": {"all_electron_a_in_HSE06_MHz": -58.8, "VASP's_error_percent": {"HSE06": 5, "r²SCAN": 69, "PBEsol": 19}}, "VASP's_error_in_b_in_HSE06_percent": 2}}, "⁴⁷Ti": {"I": "5/2", "γ/2π_MHz/T": -2.404, "Q_barn": 0.302, "natural_abundance_percent": 7.44, "tests_on_radicals": {"with pure d spin": {"all_electron_a_in_HSE06_MHz": 54.8, "VASP's_error_percent": {"HSE06": 21, "r²SCAN": -7}}, "with s-like spin": {"all_electron_a_in_HSE06_MHz": -40.1, "VASP's_error_percent": {"HSE06": -18, "r²SCAN": 28, "PBEsol": -20}}, "VASP's_error_in_b_in_HSE06_percent": 6}}, "⁸⁷Sr": {"I": "9/2", "γ/2π_MHz/T": -1.851, "Q_barn": 0.305, "natural_abundance_percent": 7.0, "tests_on_radicals": {"with s-like spin": {"all_electron_a_in_HSE06_MHz": -405, "VASP's_error_percent": {"HSE06": -2, "r²SCAN": 24, "PBEsol": -1}}, "VASP's_error_in_b_in_HSE06_percent": 8}}}, "about_the_shells": "No symmetry was imposed on the runs. The approximate point group has those of the crystal's operations that keep the nearby atoms within 0.07 Å (0.2 Å in a flexible network, if its bonds match), and the main spins and their couplings within 15%, in HSE06 or on a mesh if one was run. Spins and tensors are averaged over it, since the supercell and its k-point often have less symmetry than the defect. Where they split like nuclei by more than that, the group found is too low. A shell is the nuclei of one element that lie about as far from the defect's middle and whose principal values match within about 5% of the largest, by symmetry or by chance. Its values are their mean, and its place, neighbours and axis are those of one of them. Only the defect's own atoms, those with the most spin and the most strongly coupled are given, and none that lies nearly as close to the defect's image in the next cell. The values are for one frozen structure, whose spin can be gathered on fewer atoms than ESR finds. A real centre that hops or tunnels between like distortions shows their average, and one on another of the host's sites may differ.", "approximate_point_group": "C1", "shells": [{"nucleus": "⁵³Cr", "count": 1, "role": "the defect's own and the one with the most spin in HSE06", "place_Å": "0.00 0.00 0.00", "neighbours": "6 O at 1.75 to 2.11 Å", "spin_on_each_atom": {"HSE06": 1.046, "DD-PBE0": 1.005, "r²SCAN": 1.008, "PBEsol": 0.897}, "spin_in_its_sphere_in_HSE06": {"s": 0.008, "p": 0.009, "d": 1.035}, "isotropic_a_MHz": {"HSE06": 28.3, "DD-PBE0": 27.6, "r²SCAN": 21.1, "PBEsol": 25.8}, "core's_part_of_a_in_HSE06_MHz": 58.2, "axial_b_MHz": {"HSE06": 26.3, "DD-PBE0": 25.9, "r²SCAN": 23.9, "PBEsol": 23.6}, "principal_values_in_HSE06_MHz": [80.9, 5.91, -2.03], "axis_of_b_in_HSE06": "-0.69 0.72 0.02", "quadrupole_coupling_eQVzz/h_MHz": {"HSE06": -3.33, "DD-PBE0": -3.63, "r²SCAN": -4.97, "PBEsol": -4.81}, "η_in_HSE06": 0.31}, {"nucleus": "¹⁷O", "count": 2, "place_Å": "-0.09 -0.07 -1.77", "from_the_nearest_atom_with_the_most_spin_Å": 1.78, "neighbours": "1 Cr at 1.78 Å, 1 Ti at 2.13 Å and 3 Sr at 2.70 to 2.80 Å", "spin_on_each_atom": {"HSE06": 0.047, "DD-PBE0": 0.054, "r²SCAN": 0.056, "PBEsol": 0.068}, "spin_in_its_sphere_in_HSE06": {"p": 0.033}, "isotropic_a_MHz": {"HSE06": -2.92, "DD-PBE0": -2.46, "r²SCAN": -6.37, "PBEsol": -0.42}, "core's_part_of_a_in_HSE06_MHz": 6.1, "axial_b_MHz": {"HSE06": -13.6, "DD-PBE0": -13.6, "r²SCAN": -12.8, "PBEsol": -13.3}, "principal_values_in_HSE06_MHz": [-30.2, 11.7, 9.69], "axis_of_b_in_HSE06": "0.71 0.68 -0.17", "quadrupole_coupling_eQVzz/h_MHz": {"HSE06": -4.02, "DD-PBE0": -3.8, "r²SCAN": -3.62, "PBEsol": -3.14}, "η_in_HSE06": 0.65}, {"nucleus": "¹⁷O", "count": 1, "place_Å": "-1.32 1.13 0.20", "from_the_nearest_atom_with_the_most_spin_Å": 1.75, "neighbours": "1 Cr at 1.75 Å, 1 Ti at 2.28 Å and 3 Sr at 2.63 to 2.82 Å", "spin_on_each_atom": {"HSE06": -0.083, "DD-PBE0": -0.072, "r²SCAN": -0.079, "PBEsol": -0.051}, "spin_in_its_sphere_in_HSE06": {"s": -0.002, "p": -0.074}, "isotropic_a_MHz": {"HSE06": 6.75, "DD-PBE0": 4.83, "r²SCAN": 8.23, "PBEsol": 2.46}, "core's_part_of_a_in_HSE06_MHz": -12.1, "axial_b_MHz": {"HSE06": -4.66, "DD-PBE0": -4.06, "r²SCAN": -4.13, "PBEsol": -2.89}, "principal_values_in_HSE06_MHz": [11.9, 11.0, -2.57], "axis_of_b_in_HSE06": "0.83 -0.15 -0.53", "quadrupole_coupling_eQVzz/h_MHz": {"HSE06": -2.72, "DD-PBE0": -2.57, "r²SCAN": -2.44, "PBEsol": -2.14}, "η_in_HSE06": 0.61}, {"nucleus": "¹⁷O", "count": 1, "place_Å": "1.08 -1.38 0.16", "from_the_nearest_atom_with_the_most_spin_Å": 1.76, "neighbours": "1 Cr at 1.76 Å, 1 Ti at 2.26 Å and 3 Sr at 2.60 to 2.80 Å", "spin_on_each_atom": {"HSE06": -0.076, "DD-PBE0": -0.067, "r²SCAN": -0.074, "PBEsol": -0.048}, "spin_in_its_sphere_in_HSE06": {"s": -0.002, "p": -0.069}, "isotropic_a_MHz": {"HSE06": 6.47, "DD-PBE0": 4.65, "r²SCAN": 7.82, "PBEsol": 2.42}, "core's_part_of_a_in_HSE06_MHz": -11.2, "axial_b_MHz": {"HSE06": -4.29, "DD-PBE0": -3.76, "r²SCAN": -3.86, "PBEsol": -2.72}, "principal_values_in_HSE06_MHz": [11.3, 10.2, -2.1], "axis_of_b_in_HSE06": "-0.10 0.84 -0.53", "quadrupole_coupling_eQVzz/h_MHz": {"HSE06": -2.84, "DD-PBE0": -2.68, "r²SCAN": -2.55, "PBEsol": -2.23}, "η_in_HSE06": 0.59}, {"nucleus": "¹⁷O", "count": 1, "place_Å": "-1.52 -1.46 0.13", "from_the_nearest_atom_with_the_most_spin_Å": 2.11, "neighbours": "1 Ti at 1.83 Å, 1 Cr at 2.11 Å and 3 Sr at 2.67 to 2.78 Å", "spin_on_each_atom": {"HSE06": 0.008, "DD-PBE0": 0.009, "r²SCAN": 0.011, "PBEsol": 0.01}, "spin_in_its_sphere_in_HSE06": {"p": 0.002}, "isotropic_a_MHz": {"HSE06": -1.47, "DD-PBE0": -1.36, "r²SCAN": -3.18, "PBEsol": -0.78}, "core's_part_of_a_in_HSE06_MHz": 0.46, "axial_b_MHz": {"HSE06": -1.75, "DD-PBE0": -1.74, "r²SCAN": -1.66, "PBEsol": -1.63}, "principal_values_in_HSE06_MHz": [-4.96, 0.66, -0.1], "axis_of_b_in_HSE06": "0.34 0.29 0.89", "quadrupole_coupling_eQVzz/h_MHz": {"HSE06": -1.95, "DD-PBE0": -1.82, "r²SCAN": -1.75, "PBEsol": -1.42}, "η_in_HSE06": 0.13}, {"nucleus": "¹⁷O", "count": 1, "place_Å": "-0.02 -0.05 2.11", "from_the_nearest_atom_with_the_most_spin_Å": 2.11, "neighbours": "1 Ti at 1.83 Å, 1 Cr at 2.11 Å and 4 Sr at 2.70 to 2.77 Å", "spin_on_each_atom": {"HSE06": 0.008, "DD-PBE0": 0.008, "r²SCAN": 0.011, "PBEsol": 0.01}, "spin_in_its_sphere_in_HSE06": {"p": 0.002}, "isotropic_a_MHz": {"HSE06": -1.15, "DD-PBE0": -1.04, "r²SCAN": -2.88, "PBEsol": -0.43}, "core's_part_of_a_in_HSE06_MHz": 0.42, "axial_b_MHz": {"HSE06": -1.67, "DD-PBE0": -1.66, "r²SCAN": -1.58, "PBEsol": -1.54}, "principal_values_in_HSE06_MHz": [-4.5, 0.8, 0.23], "axis_of_b_in_HSE06": "0.67 0.65 0.36", "quadrupole_coupling_eQVzz/h_MHz": {"HSE06": -1.89, "DD-PBE0": -1.76, "r²SCAN": -1.69, "PBEsol": -1.34}, "η_in_HSE06": 0.26}, {"nucleus": "⁴⁷Ti", "count": 1, "place_Å": "-0.05 -0.01 3.94", "from_the_nearest_atom_with_the_most_spin_Å": 3.94, "neighbours": "6 O at 1.83 to 2.09 Å", "spin_on_each_atom": {"HSE06": 0.001, "DD-PBE0": 0.001, "r²SCAN": 0.002, "PBEsol": 0.004}, "spin_in_its_sphere_in_HSE06": {"d": 0.001}, "isotropic_a_MHz": {"HSE06": 0.67, "DD-PBE0": 0.63, "r²SCAN": 0.51, "PBEsol": 0.69}, "core's_part_of_a_in_HSE06_MHz": 0.05, "axial_b_MHz": {"HSE06": -0.04, "DD-PBE0": -0.05, "r²SCAN": -0.07, "PBEsol": -0.1}, "principal_values_in_HSE06_MHz": [0.72, 0.71, 0.59], "quadrupole_coupling_eQVzz/h_MHz": {"HSE06": -3.18, "DD-PBE0": -3.28, "r²SCAN": -3.15, "PBEsol": -3.59}, "η_in_HSE06": 0.93}, {"nucleus": "⁸⁷Sr", "count": 1, "place_Å": "2.71 -0.04 -1.91", "from_the_nearest_atom_with_the_most_spin_Å": 3.31, "neighbours": "12 O at 2.65 to 2.95 Å", "spin_on_each_atom": {"HSE06": 0.001, "DD-PBE0": 0.001, "r²SCAN": 0.001, "PBEsol": 0.002}, "spin_in_its_sphere_in_HSE06": {"d": 0.001}, "isotropic_a_MHz": {"HSE06": -0.32, "DD-PBE0": -0.39, "r²SCAN": -0.69, "PBEsol": -0.6}, "axial_b_MHz": {"HSE06": -0.13, "DD-PBE0": -0.14, "r²SCAN": -0.13, "PBEsol": -0.16}, "principal_values_in_HSE06_MHz": [-0.58, -0.2, -0.17], "axis_of_b_in_HSE06": "0.78 -0.60 -0.16", "quadrupole_coupling_eQVzz/h_MHz": {"HSE06": 7.4, "DD-PBE0": 7.36, "r²SCAN": 7.55, "PBEsol": 7.2}, "η_in_HSE06": 0.8}], "agreement_between_methods": {"about": "Each is against HSE06. The overlap is 1 − Σ|s − s′|/Σ(|s| + |s′|) over all atoms, and is 1 where their spins are the same. The counts and the mean are over the shells above that have a principal value of 5 MHz or more in HSE06, and the mean is of the changes' sizes, in the principal value whose axis lies nearest to that of HSE06's largest.", "DD-PBE0": {"overlap_of_the_atoms'_spins": 0.97, "shells_with_the_same_sign_of_a": "4 of 4", "same_strongest_shell": true, "mean_change_in_the_largest_principal_value_percent": 11}, "r²SCAN": {"overlap_of_the_atoms'_spins": 0.97, "shells_with_the_same_sign_of_a": "4 of 4", "same_strongest_shell": true, "mean_change_in_the_largest_principal_value_percent": 14}, "PBEsol": {"overlap_of_the_atoms'_spins": 0.88, "shells_with_the_same_sign_of_a": "4 of 4", "same_strongest_shell": true, "mean_change_in_the_largest_principal_value_percent": 29}}, "host_crystal": {"space_group": "I4/mcm", "primitive_cell_Å": ["-5.5178 0.0000 0.0000", "0.0000 -5.5178 0.0000", "2.7589 2.7589 3.9129"], "supercell_matrix": [[-2, 1, 0], [-1, -1, 1], [2, 1, 3]], "nearest_image_Å": 12.3}, "run_times": ["a rough start in PBEsol or PBEsol+U, an HSE06 relaxation, and the couplings in HSE06 and then in the three other methods, in VASP (130 atoms): 7,631 s on 16 vCPUs (Intel Xeon)."]}